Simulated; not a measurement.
{"material": "amorphous Al₀.₅Zr₀.₅O₁.₂₇N₀.₃₂ on monolayer MoSe₂", "family": "amorphous insulators on monolayer channels", "design": {"channel": "MoSe2", "host": "Zr", "guest": "Al", "share": 0.5, "nitrogen": 0.2}, "what": "one periodic stack of amorphous Al₀.₅Zr₀.₅O₁.₂₇N₀.₃₂ and monolayer MoSe₂, with two interfaces", "formula": "Al26Mo12Zr26H8N18O68Se24", "method": "A stack is periodic, with one perfect trigonal prismatic sheet of 12 formula units between the two faces of a film of the insulator. The film was melted and quenched alone by the learned potential PET-MAD, with every mass set to 25 u, and four hydrogens on each face, which extra anions balance (two H₂O in an oxide). Restraints kept it within 21 Å, the anions apart, and each hydrogen on an anion near its face. That potential, with D3's dispersion, laid the sheet on the film and set the stack's height. Then r²SCAN+rVV10 relaxed its atoms for up to about eight steps at Γ, and r²SCAN at one other k-point lined up the sheet and the film's middle by the potentials at their atoms. The insulator's edges are medians over 6 cells of the glass alone, which PET-MAD quenched and r²SCAN relaxed. They are from PBE0 with 1/ε∞ of exact exchange, in one snapshot of PET-MAD's zero-point and 300 K vibrations. The sheet is cut from the 2H crystal, as r²SCAN+rVV10 relaxes that. Its edges are the free sheet's in HSE06, each moved as spin–orbit coupling moves r²SCAN's. The code is our DFT code, but for the crystal, the spin–orbit shifts and the glass's ε∞, which are VASP's.", "check_against_measurements": {"summary": "This method failed its check, against 20 barriers for holes by photoemission on MoS₂ and WS₂ of one or more layers. A change of insulator was 1.31 eV off (root mean square), where 0.5 was allowed and predicting no change gives 1.28. The values were 1.0 eV off, and the worst, one each of TiO₂ and ZnO, 2.5 eV. Three changes of channel on silica were 0.95 eV off, against 0.57. Six conduction edges by internal photoemission were from 0.4 eV too low to 1.4 eV too high. These figures are from before hydrogen was tethered to the anions in the melt. The channel's gap, which the barrier for electrons subtracts, is unchecked, as are the density, the permittivity and the bonds.", "properties": {}}, "caveats": ["The barriers rest on the dipoles of the film's faces, which the potential and the assumed amount of hydrogen set, and the standard errors leave that out. The potential feels no long-range field, and nothing keeps a film unpolarised. So a stack's barriers are for the film's middle, between faces whose own can differ by 2 eV. An insulator that is grown on a sheet may meet it quite differently, and its screening of the sheet's gap isn't included.", "A stack has a gap if r²SCAN gives it over 0.3 eV at its one k-point. The others are averaged in, and the mean is unsound if they are the majority.", "By our own rule, a cell is partly crystallised if its cations' strongest Bragg peak is over half a perfect crystal's. Glassy ones have 0.15 to 0.4 of it, and some lie between.", "The hybrid's gaps of these glasses can miss those of real films by about 2 eV either way. Silica's is 9.9 eV against a measured 8.9 (Afanas'ev and Stesmans, 2000).", "The quick quench leaves defects in some films, such as molecules of water, or silicon with under four anions."], "this_stack": {"electron_barrier_ev": 1.013, "hole_barrier_ev": 2.111, "r2scan_gap_at_one_k_point_ev": 1.895}, "mean_of_all_stacks": {"electron_barrier_ev": 1.454, "hole_barrier_ev": 1.669, "percent_with_a_gap": 100.0}, "partly_crystallised": false, "strongest_bragg_peak_of_the_cations": 0.152, "closest_pair_across_without_hydrogen": {"atoms": "Se–O", "angstrom": 3.13}, "hydrogens_on_no_anion": 0, "oxygens_with_two_or_more_hydrogens": 0, "quench_ps": 14.4, "structure_from_learned_potential": {"lattice_angstrom": [[11.46, 0.0, 0.0], [-5.73, 9.924, 0.0], [0.0, 0.0, 27.45]], "sites_fractional": [["Mo", 0.1734, 0.6755, 0.0603], ["Se", 0.8394, 0.3416, 0.9998], ["Se", 0.8413, 0.3438, 0.1195], ["Mo", 0.3393, 0.0073, 0.0605], ["Se", 0.0071, 0.6757, 1.0], ["Se", 0.0063, 0.6751, 0.1205], ["Mo", 0.1729, 0.1752, 0.0607], ["Se", 0.8399, 0.8418, 1.0], ["Se", 0.84, 0.8422, 0.1206], ["Mo", 0.3394, 0.5085, 0.0606], ["Se", 0.0068, 0.1747, 0.0], ["Se", 0.0057, 0.1753, 0.1205], ["Mo", 0.5057, 0.8412, 0.0608], ["Se", 0.1738, 0.509, 0.9999], ["Se", 0.1722, 0.5081, 0.1205], ["Mo", 0.5061, 0.3421, 0.0603], ["Se", 0.1739, 0.0095, 0.0005], ["Se", 0.1726, 0.0083, 0.1208], ["Mo", 0.6732, 0.6757, 0.0604], ["Se", 0.3392, 0.3417, 0.0004], ["Se", 0.3396, 0.342, 0.1208], ["Mo", 0.8398, 0.0081, 0.0602], ["Se", 0.5059, 0.6751, 0.0004], ["Se", 0.5062, 0.6749, 0.1209], ["Mo", 0.673, 0.1751, 0.0603], ["Se", 0.3403, 0.842, 0.0002], ["Se", 0.339, 0.8411, 0.1211], ["Mo", 0.8403, 0.5095, 0.0599], ["Se", 0.5058, 0.1744, 0.0003], ["Se", 0.5062, 0.1757, 0.1204], ["Mo", 0.0067, 0.8419, 0.0603], ["Se", 0.6729, 0.509, 0.0002], ["Se", 0.6734, 0.5088, 0.1204], ["Mo", 0.0068, 0.342, 0.06], ["Se", 0.6722, 0.0079, 0.0002], ["Se", 0.6734, 0.0085, 0.1203], ["Zr", 0.8573, 0.4047, 0.5477], ["O", 0.6513, 0.4275, 0.8065], ["N", 0.374, 0.0998, 0.3423], ["O", 0.0995, 0.4834, 0.5612], ["O", 0.1886, 0.0498, 0.517], ["O", 0.9053, 0.004, 0.499], ["O", 0.5278, 0.2182, 0.6664], ["O", 0.875, 0.2507, 0.3884], ["N", 0.4478, 0.7964, 0.2544], ["Al", 0.4806, 0.5398, 0.3475], ["O", 0.3035, 0.9751, 0.7009], ["N", 0.5082, 0.8641, 0.5673], ["O", 0.2488, 0.6881, 0.617], ["O", 0.4285, 0.2289, 0.7553], ["Al", 0.2887, 0.1687, 0.5638], ["O", 0.8999, 0.2909, 0.6061], ["N", 0.7647, 0.5283, 0.5372], ["Zr", 0.491, 0.7058, 0.5255], ["O", 0.3296, 0.0913, 0.8312], ["Zr", 0.1085, 0.1705, 0.4829], ["Zr", 0.0318, 0.949, 0.642], ["O", 0.2892, 0.2581, 0.4449], ["Al", 0.8749, 0.1381, 0.6299], ["Zr", 0.9379, 0.1236, 0.3485], ["Al", 0.7712, 0.7724, 0.3527], ["N", 0.4331, 0.8311, 0.3722], ["Al", 0.2135, 0.4265, 0.533], ["Al", 0.0344, 0.4722, 0.7431], ["O", 0.1125, 0.3382, 0.4823], ["O", 0.9472, 0.5041, 0.309], ["O", 0.7777, 0.6339, 0.3356], ["N", 0.7453, 0.7701, 0.6628], ["Al", 0.2709, 0.9155, 0.841], ["Zr", 0.1546, 0.8833, 0.4786], ["N", 0.5965, 0.737, 0.3452], ["Zr", 0.234, 0.0636, 0.7622], ["O", 0.8794, 0.938, 0.3334], ["O", 0.9602, 0.7435, 0.465], ["Zr", 0.2936, 0.906, 0.3687], ["O", 0.1997, 0.9886, 0.4158], ["O", 0.8629, 0.196, 0.7613], ["O", 0.558, 0.9857, 0.7552], ["O", 0.4938, 0.3264, 0.9], ["O", 0.5608, 0.4887, 0.4748], ["O", 0.1774, 0.2514, 0.5572], ["Al", 0.5432, 0.8535, 0.316], ["O", 0.9895, 0.5329, 0.491], ["O", 0.3988, 0.0091, 0.5947], ["Zr", 0.6965, 0.1558, 0.437], ["Zr", 0.8366, 0.6605, 0.6077], ["O", 0.5242, 0.0325, 0.4767], ["O", 0.705, 0.187, 0.2155], ["Zr", 0.4664, 0.3101, 0.8288], ["O", 0.753, 0.2373, 0.504], ["Al", 0.5857, 0.6056, 0.6621], ["O", 0.2785, 0.5987, 0.4951], ["Al", 0.3365, 0.6562, 0.6689], ["Zr", 0.3213, 0.4544, 0.7471], ["O", 0.776, 0.7865, 0.4209], ["Al", 0.8326, 0.8261, 0.7229], ["Zr", 0.6083, 0.8713, 0.6337], ["O", 0.7119, 0.4186, 0.7101], ["N", 0.6849, 0.3294, 0.3143], ["O", 0.6313, 0.5235, 0.6176], ["Zr", 0.0458, 0.7363, 0.731], ["O", 0.4479, 0.8496, 0.6719], ["Zr", 0.0757, 0.5066, 0.6396], ["O", 0.8884, 0.5067, 0.3959], ["O", 0.0222, 0.9263, 0.7188], ["O", 0.4833, 0.6642, 0.6362], ["N", 0.1503, 0.6372, 0.707], ["O", 0.7857, 0.998, 0.5909], ["Al", 0.8527, 0.9557, 0.4391], ["O", 0.3838, 0.6532, 0.7338], ["Al", 0.531, 0.3365, 0.7097], ["O", 0.1423, 0.2208, 0.3333], ["O", 0.1811, 0.7887, 0.3166], ["O", 0.8071, 0.958, 0.7412], ["Al", 0.8312, 0.9044, 0.5518], ["N", 0.1934, 0.8627, 0.7792], ["Al", 0.3386, 0.8352, 0.5844], ["Al", 0.5375, 0.2603, 0.3534], ["Zr", 0.5515, 0.112, 0.5409], ["O", 0.5019, 0.7534, 0.4556], ["O", 0.1852, 0.5613, 0.2606], ["Zr", 0.3691, 0.8508, 0.743], ["N", 0.9421, 0.853, 0.579], ["Al", 0.9641, 0.418, 0.3659], ["O", 0.3893, 0.5284, 0.4046], ["N", 0.1508, 0.5171, 0.3601], ["N", 0.6859, 0.7413, 0.531], ["O", 0.2288, 0.0783, 0.6231], ["Al", 0.4345, 0.4138, 0.4305], ["Zr", 0.2654, 0.173, 0.3742], ["O", 0.6734, 0.2736, 0.5865], ["Zr", 0.1841, 0.4164, 0.3013], ["O", 0.1207, 0.3854, 0.7603], ["Al", 0.1214, 0.6206, 0.3059], ["N", 0.4684, 0.3727, 0.3693], ["O", 0.3811, 0.8501, 0.8249], ["O", 0.376, 0.493, 0.297], ["O", 0.453, 0.2233, 0.5329], ["O", 0.7271, 0.0941, 0.6699], ["O", 0.8879, 0.5035, 0.6165], ["Al", 0.5839, 0.8262, 0.4023], ["Al", 0.3761, 0.0745, 0.65], ["O", 0.381, 0.417, 0.8083], ["N", 0.1837, 0.7418, 0.4322], ["O", 0.6708, 0.0268, 0.3103], ["N", 0.19, 0.8521, 0.8985], ["Zr", 0.7486, 0.3066, 0.6569], ["O", 0.0991, 0.1074, 0.7915], ["O", 0.4959, 0.4726, 0.7043], ["O", 0.2141, 0.7923, 0.5352], ["Zr", 0.2998, 0.6472, 0.4162], ["Al", 0.7241, 0.0543, 0.738], ["Zr", 0.0127, 0.1622, 0.7429], ["O", 0.9959, 0.7507, 0.6568], ["Zr", 0.7499, 0.6488, 0.4844], ["N", 0.0114, 0.1278, 0.6583], ["Al", 0.9994, 0.6236, 0.4377], ["Al", 0.7789, 0.5152, 0.7656], ["O", 0.9555, 0.2668, 0.2968], ["O", 0.6042, 0.2321, 0.4076], ["O", 0.727, 0.9888, 0.4159], ["O", 0.9451, 0.5441, 0.7711], ["Al", 0.8031, 0.5014, 0.3344], ["N", 0.2254, 0.4604, 0.6581], ["O", 0.0079, 0.088, 0.4156], ["O", 0.3963, 0.4995, 0.5433], ["O", 0.3886, 0.314, 0.6053], ["Zr", 0.2145, 0.2865, 0.643], ["O", 0.9327, 0.3834, 0.692], ["Zr", 0.5371, 0.4272, 0.5549], ["O", 0.2329, 0.2507, 0.7142], ["O", 0.8355, 0.6872, 0.7509], ["Zr", 0.7531, 0.2161, 0.2838], ["Al", 0.1496, 0.6204, 0.5188], ["H", 0.4192, 0.8627, 0.2427], ["H", 0.3588, 0.7029, 0.2559], ["H", 0.6736, 0.2235, 0.1906], ["H", 0.5035, 0.7895, 0.2267], ["H", 0.1495, 0.7525, 0.9052], ["H", 0.1238, 0.8801, 0.91], ["H", 0.4728, 0.8873, 0.8355], ["H", 0.5649, 0.3845, 0.9217]]}, "structure_after_r2scan": {"lattice_angstrom": [[11.46, 0.0, 0.0], [-5.73, 9.924, 0.0], [0.0, 0.0, 27.45]], "sites_fractional": [["Mo", 0.1894, 0.6861, 0.0638], ["Se", 0.8558, 0.3526, 0.0031], ["Se", 0.8569, 0.3538, 0.124], ["Mo", 0.355, 0.0186, 0.0636], ["Se", 0.0225, 0.6859, 0.0034], ["Se", 0.0223, 0.6859, 0.1243], ["Mo", 0.1892, 0.1864, 0.0641], ["Se", 0.8559, 0.8528, 0.0032], ["Se", 0.856, 0.8528, 0.1243], ["Mo", 0.3555, 0.5193, 0.064], ["Se", 0.0227, 0.1862, 0.0033], ["Se", 0.0222, 0.1863, 0.1245], ["Mo", 0.5224, 0.8528, 0.0639], ["Se", 0.1895, 0.5197, 0.0032], ["Se", 0.189, 0.5194, 0.1245], ["Mo", 0.5217, 0.3531, 0.0635], ["Se", 0.1894, 0.0203, 0.0032], ["Se", 0.1889, 0.0191, 0.1244], ["Mo", 0.6893, 0.6863, 0.0638], ["Se", 0.3548, 0.3529, 0.0032], ["Se", 0.3557, 0.353, 0.1246], ["Mo", 0.8558, 0.0192, 0.0637], ["Se", 0.5222, 0.6859, 0.0034], ["Se", 0.5227, 0.6863, 0.1244], ["Mo", 0.6896, 0.186, 0.0638], ["Se", 0.3559, 0.8526, 0.0031], ["Se", 0.3557, 0.8527, 0.1244], ["Mo", 0.8557, 0.5194, 0.0637], ["Se", 0.5222, 0.1854, 0.0033], ["Se", 0.5214, 0.1863, 0.1235], ["Mo", 0.0226, 0.853, 0.0638], ["Se", 0.689, 0.5196, 0.0032], ["Se", 0.689, 0.5192, 0.1242], ["Mo", 0.0228, 0.3531, 0.0637], ["Se", 0.6891, 0.0193, 0.0032], ["Se", 0.6893, 0.0189, 0.1241], ["Zr", 0.8547, 0.4012, 0.5462], ["O", 0.6449, 0.4255, 0.8049], ["N", 0.3695, 0.0964, 0.3417], ["O", 0.0956, 0.4812, 0.5605], ["O", 0.1833, 0.0485, 0.5162], ["O", 0.9013, 0.9992, 0.4974], ["O", 0.5233, 0.2171, 0.6655], ["O", 0.868, 0.2455, 0.3841], ["N", 0.451, 0.7915, 0.2535], ["Al", 0.4741, 0.5351, 0.346], ["O", 0.2986, 0.9729, 0.6997], ["N", 0.5063, 0.864, 0.5662], ["O", 0.2457, 0.6867, 0.616], ["O", 0.4234, 0.2269, 0.7543], ["Al", 0.2835, 0.1669, 0.5629], ["O", 0.8932, 0.2873, 0.6045], ["N", 0.7612, 0.5264, 0.5362], ["Zr", 0.4868, 0.7033, 0.5248], ["O", 0.3229, 0.0876, 0.8298], ["Zr", 0.1027, 0.1677, 0.482], ["Zr", 0.0269, 0.9458, 0.6406], ["O", 0.2834, 0.2577, 0.4441], ["Al", 0.8712, 0.1364, 0.6286], ["Zr", 0.9328, 0.1182, 0.3458], ["Al", 0.7668, 0.7672, 0.351], ["N", 0.4303, 0.8274, 0.3715], ["Al", 0.2088, 0.4237, 0.5322], ["Al", 0.0265, 0.4667, 0.7424], ["O", 0.1032, 0.3337, 0.4822], ["O", 0.9416, 0.493, 0.3094], ["O", 0.7793, 0.631, 0.3358], ["N", 0.7424, 0.7693, 0.6614], ["Al", 0.2652, 0.9118, 0.8399], ["Zr", 0.1508, 0.8819, 0.4787], ["N", 0.5922, 0.7319, 0.3434], ["Zr", 0.2289, 0.0612, 0.7612], ["O", 0.8775, 0.9325, 0.3326], ["O", 0.9556, 0.7437, 0.4635], ["Zr", 0.2902, 0.9029, 0.3685], ["O", 0.1997, 0.9885, 0.4163], ["O", 0.8591, 0.1952, 0.7598], ["O", 0.5548, 0.9852, 0.754], ["O", 0.4927, 0.3267, 0.899], ["O", 0.556, 0.4859, 0.4745], ["O", 0.1733, 0.2493, 0.556], ["Al", 0.5428, 0.8529, 0.3159], ["O", 0.9871, 0.5343, 0.4908], ["O", 0.3956, 0.0082, 0.5939], ["Zr", 0.6888, 0.1506, 0.4351], ["Zr", 0.8325, 0.6578, 0.6064], ["O", 0.5163, 0.0307, 0.475], ["O", 0.6992, 0.1834, 0.2165], ["Zr", 0.4607, 0.3071, 0.8281], ["O", 0.7475, 0.2347, 0.5018], ["Al", 0.5827, 0.6036, 0.6611], ["O", 0.2739, 0.5948, 0.494], ["Al", 0.3343, 0.6549, 0.6675], ["Zr", 0.3166, 0.4532, 0.7465], ["O", 0.7648, 0.783, 0.4194], ["Al", 0.8293, 0.8244, 0.7218], ["Zr", 0.607, 0.87, 0.6329], ["O", 0.7075, 0.4172, 0.709], ["N", 0.6789, 0.326, 0.3129], ["O", 0.6275, 0.5213, 0.6169], ["Zr", 0.0405, 0.7325, 0.7304], ["O", 0.4444, 0.8473, 0.6707], ["Zr", 0.0716, 0.5062, 0.6392], ["O", 0.8856, 0.5033, 0.3961], ["O", 0.0179, 0.9237, 0.7176], ["O", 0.4804, 0.6623, 0.6355], ["N", 0.1419, 0.6326, 0.7058], ["O", 0.7839, 0.9951, 0.59], ["Al", 0.8489, 0.9533, 0.4374], ["O", 0.3773, 0.652, 0.733], ["Al", 0.5272, 0.335, 0.7093], ["O", 0.1393, 0.2181, 0.3326], ["O", 0.1709, 0.7825, 0.3185], ["O", 0.804, 0.9568, 0.7398], ["Al", 0.8278, 0.9017, 0.5505], ["N", 0.1889, 0.8592, 0.7779], ["Al", 0.3366, 0.8345, 0.584], ["Al", 0.5323, 0.2576, 0.352], ["Zr", 0.5468, 0.1101, 0.5394], ["O", 0.4981, 0.7526, 0.4553], ["O", 0.182, 0.5617, 0.2607], ["Zr", 0.3663, 0.8492, 0.7423], ["N", 0.9397, 0.85, 0.5772], ["Al", 0.9634, 0.4166, 0.3676], ["O", 0.3886, 0.5289, 0.4036], ["N", 0.1486, 0.5136, 0.3595], ["N", 0.6815, 0.7392, 0.5305], ["O", 0.2239, 0.0755, 0.6218], ["Al", 0.43, 0.4116, 0.4298], ["Zr", 0.2608, 0.17, 0.3737], ["O", 0.6684, 0.273, 0.5847], ["Zr", 0.1788, 0.412, 0.2987], ["O", 0.1158, 0.3834, 0.7597], ["Al", 0.1157, 0.6161, 0.3064], ["N", 0.4619, 0.3683, 0.3685], ["O", 0.377, 0.8488, 0.8238], ["O", 0.3699, 0.4877, 0.2955], ["O", 0.4466, 0.2203, 0.5315], ["O", 0.7228, 0.0911, 0.6684], ["O", 0.8839, 0.5006, 0.6149], ["Al", 0.5845, 0.8183, 0.4021], ["Al", 0.3718, 0.0728, 0.6491], ["O", 0.375, 0.4142, 0.8076], ["N", 0.1803, 0.7398, 0.4316], ["O", 0.6741, 0.0264, 0.3109], ["N", 0.1872, 0.8499, 0.898], ["Zr", 0.7434, 0.3053, 0.6553], ["O", 0.0937, 0.104, 0.7904], ["O", 0.4911, 0.4708, 0.7034], ["O", 0.2129, 0.7921, 0.5344], ["Zr", 0.2975, 0.647, 0.4154], ["Al", 0.7205, 0.0526, 0.7367], ["Zr", 0.0091, 0.1607, 0.7418], ["O", 0.9905, 0.7479, 0.6554], ["Zr", 0.7452, 0.6462, 0.4839], ["N", 0.0088, 0.1268, 0.657], ["Al", 0.9954, 0.6233, 0.4373], ["Al", 0.774, 0.5132, 0.7647], ["O", 0.9552, 0.2578, 0.2925], ["O", 0.6021, 0.2326, 0.4059], ["O", 0.7226, 0.9857, 0.4148], ["O", 0.939, 0.5398, 0.7705], ["Al", 0.7991, 0.4952, 0.3344], ["N", 0.221, 0.4587, 0.6576], ["O", 0.0035, 0.0856, 0.414], ["O", 0.3913, 0.496, 0.5428], ["O", 0.3844, 0.3116, 0.6045], ["Zr", 0.2118, 0.2858, 0.6426], ["O", 0.9265, 0.3807, 0.6906], ["Zr", 0.5333, 0.4233, 0.5542], ["O", 0.2288, 0.2506, 0.7139], ["O", 0.8313, 0.6852, 0.75], ["Zr", 0.7543, 0.2173, 0.2842], ["Al", 0.1474, 0.6195, 0.5184], ["H", 0.4367, 0.862, 0.2361], ["H", 0.3562, 0.7043, 0.2556], ["H", 0.6489, 0.212, 0.1966], ["H", 0.5053, 0.7684, 0.2299], ["H", 0.1486, 0.7513, 0.9062], ["H", 0.1243, 0.8797, 0.9115], ["H", 0.4666, 0.8822, 0.8361], ["H", 0.5661, 0.3782, 0.9208]]}, "definitions": "The barrier for holes is the channel's valence edge less the insulator's, and that for electrons is the insulator's conduction edge less the channel's. By our own rule, the glass's valence edge passes over one filled level for every 20 anions, which in oxides usually puts it 0.2 to 0.7 eV under the highest, and with nitrogen can put it further. Its conduction edge passes over up to as many empty levels that are spread over fewer than ten atoms.", "run_times": ["r²SCAN and HSE06 on the channel in our DFT code, 2 runs (3 to 12 atoms): 10 to 58 s each on 16 vCPUs (AMD EPYC).", "melt, quench and vibrations of the glass with PET-MAD, 6 runs (114 atoms): 2,313 to 2,635 s each on 4 vCPUs (AMD EPYC).", "r²SCAN relaxation of the glass in our DFT code, 6 runs (114 atoms): 119 to 658 s each on 16 vCPUs (AMD EPYC).", "levels of the glass in our DFT code, once with HSE06 and twice with dielectric-dependent PBE0, 6 runs (114 atoms): 182 to 425 s each on 16 vCPUs (AMD EPYC, Intel Xeon).", "melt and quench of the film with PET-MAD, 16 runs (146 atoms): 2,467 to 2,744 s each on 4 vCPUs (AMD EPYC).", "relaxation of the sheet on the film with PET-MAD and D3, 16 runs (182 atoms): 464 to 958 s each on 4 vCPUs (AMD EPYC).", "r²SCAN+rVV10 relaxation of the stack in our DFT code, 16 runs (182 atoms): 94 to 191 s each on 16 vCPUs (AMD EPYC, Intel Xeon)."]}